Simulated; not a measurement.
{"formula": "NiRh2Se4", "space_group": "C2/m", "property": "surface energy and work function", "of": {"face": "(1 0 0)", "terminations": ["2 Se, with Rh at 1.22 Å beneath it as cut", "Ni, with 2 Se at 1.40 Å beneath it as cut"]}, "method": {"name": "r²SCAN on a slab", "program": "dft", "known_error": "In our r²SCAN tests on four faces of Fe and Ni, work functions were 0.25 to 1.0 eV too low, and Fe's mean surface energy matched measurement; other magnets' are untested."}, "notes": ["The slab was started in the crystal's magnetic order, and no other was tried at the face.", "The surface stress is rough: in our test on one face of a metal, it went from 0.8 to 1.9 N/m with the mesh and the thickness.", "The moments are sizes, for each element's outermost atoms, however deep those lie. Each is within a sphere whose radius is about 0.4 of its atom's shortest bond, so a change in that bond at the face changes the value by that alone.", "The cut breaks 12.7 Ni–Se (2.53 to 2.54 Å) and 4.2 Ni–Rh (2.85 Å) bonds per nm², for the two new faces together.", "The slab's two sides differ, so its energy and stress are their means, and any pair of numbers is in the order of the terminations.", "The slab is bare and stoichiometric. A learned potential (PET-OMat) chose its cut and starting positions, from which r²SCAN relaxed it, with its middle held. A reconstruction may have been missed, and no other thickness was tried.", "The remaining notes are on the crystal's structure and ground state.", "A real form can lie above another if it is made at high pressure or temperature. DFT can also misrank two forms, as r²SCAN puts rutile above anatase, and hcp Co above bcc.", "Without a U, r²SCAN can turn an insulating sulfide or selenide with moments into a metal, as r²SCAN did GaV₄S₈ in our tests, though most such metals had no gap in HSE06 either.", "r²SCAN can give a metal moments that are too large, or that the real one lacks, and can choose the wrong order."], "caution": "The crystal's structure or ground state is in some doubt; see the notes after the results.", "values": {"mean_surface_energy_J_per_m2": 0.63, "work_function_eV": [5.69, 4.3], "mean_tensile_surface_stress_averaged_over_directions_N_per_m": 1.4, "outer_atoms_move_out_from_slab_middle_A": [{"Se": -0.02}, {"Ni": -0.27}], "moment_within_spheres_of_topmost_atoms_μB": [{"Ni": 1.01}, {"Ni": 0.84}], "their_moment_within_spheres_in_the_crystal_μB": [{"Ni": 1.07}, {"Ni": 1.07}]}, "structure": {"cell": {"a": 12.594, "b": 3.683, "c": 6.402, "beta": 119.86}, "sites": [["Ni", "2a", 0, 0, 0], ["Rh", "4i", 0.2603, 0, 0.2732], ["Se", "4i", 0.1263, 0, 0.4543], ["Se", "4i", 0.3699, 0, 0.0309]], "relaxed_in": "r²SCAN", "starting_structure": "a measured one from the Crystallography Open Database", "slab": {"atoms": 14, "thickness_A": 10.9, "surface_cell": {"a": 3.68, "b": 6.4, "gamma": 90.0}}}, "ground_state": {"method": "r²SCAN", "program": "dft", "energy_above_hull_meV_per_atom": 49, "magnetic_order": "antiferromagnetic"}, "notes_on_the_results": {"notes": ["Another cut of this face gives 0.52 J/m².", "The remaining notes are on the crystal's structure and ground state.", "The crystal lies 49 meV per atom above another structure of this formula, one built by analogy with a form of NiRh₂S₄, in space group Fd-3m.", "A non-collinear magnetic order, of which none was calculated, is likely to be lower."]}, "run_times": {"this_property": ["The learned potential PET-OMat, first guess at the structure, which DFT may not use (14 atoms): 11 s on 4 vCPUs (AMD EPYC).", "The learned potential PET-OMat, screening and relaxations of candidate slabs, 3 runs (at most 96 atoms): from 47 s (1 face) to 4.5 min (16 faces) on 16 vCPUs, summing to 6.1 min.", "r²SCAN relaxation in a fixed cell, 5 runs (spin-polarised, cell with vacuum): from 35 s (28 atoms, 30 k-points, 6 steps) to 1.8 min (28 atoms, 25 k-points, 6 steps) on 16 vCPUs, summing to 6.0 min.", "r²SCAN single point, 8 runs (spin-polarised): from 29 s (14 atoms, 810 k-points) to 2.6 min (28 atoms, 384 k-points) on 16 vCPUs, summing to 8.3 min.", "Together these used 5.5 vCPU-hours.", "These runs were for 4 cuts of its faces together."]}}